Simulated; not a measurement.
{"series": "Responses to fields and strains: AlN with 8 X on cation sites and 8 Ti on cation sites, in a cell of 48 formula units, as a film at +3% strain", "what_changes": "the element X", "about": "These values are gathered from the members' own records, and the series may have further members that aren't given here. A pair of members is compared in the methods that have both. The methods disagree on it if two put it in opposite orders, each by more than any stated margin, and it's otherwise too close to tell if one is within that margin. Signs are counted likewise. A percentage is null where the mean size is within the margin. Agreement between methods doesn't show that they're right.", "quantities": [{"quantity": "the wurtzite phase's static permittivity along c", "methods_and_checks": ["DFT, for one domain at 0 K, from structures that the learned potential PET-MAD proposed. Each functional has its own relaxations. Against measurements, the static permittivity of stress-free cells in r²SCAN+rVV10 had errors of −35 to +15% (9 values) in AlN and its alloys."], "members": [{"member": "Mg", "r²SCAN+rVV10": 13.75, "r²SCAN": 13.6, "PBEsol": 15.17, "LDA": 15.2}, {"member": "Ca", "r²SCAN+rVV10": 13.3, "r²SCAN": 13.37, "PBEsol": 14.52, "LDA": 14.25}, {"member": "Zn", "r²SCAN+rVV10": 14.11, "r²SCAN": 14.07, "PBEsol": 15.49, "LDA": 15.27}], "agreement": {"margin": 0.05, "all methods": {"on_each_member's_sign": {"agree": 3, "disagree": 0}, "on_each_pair's_order": {"agree": 3, "disagree": 0}}, "r²SCAN against r²SCAN+rVV10": {"on_each_member's_sign": {"agree": 3, "disagree": 0}, "on_each_pair's_order": {"agree": 3, "disagree": 0}, "mean_difference": -0.04, "mean_absolute_difference_as_percent_of_the_mean_size": 0.6, "mean_absolute_difference_in_changes_between_members_as_percent_of_their_mean_size": 27.2}, "PBEsol against r²SCAN+rVV10": {"on_each_member's_sign": {"agree": 3, "disagree": 0}, "on_each_pair's_order": {"agree": 3, "disagree": 0}, "mean_difference": 1.34, "mean_absolute_difference_as_percent_of_the_mean_size": 9.8, "mean_absolute_difference_in_changes_between_members_as_percent_of_their_mean_size": 24.7}, "LDA against r²SCAN+rVV10": {"on_each_member's_sign": {"agree": 3, "disagree": 0}, "on_each_pair's_order": {"agree": 3, "disagree": 0}, "mean_difference": 1.19, "mean_absolute_difference_as_percent_of_the_mean_size": 8.6, "mean_absolute_difference_in_changes_between_members_as_percent_of_their_mean_size": 61.7}}}, {"quantity": "the wurtzite phase's e33, in C/m²", "methods_and_checks": ["DFT, for one domain at 0 K, from structures that the learned potential PET-MAD proposed. Each functional has its own relaxations. Against measurements, the constants e of stress-free cells in r²SCAN+rVV10 had errors of −13 to +24% (14 values) in AlN and its alloys."], "members": [{"member": "Mg", "r²SCAN+rVV10": 3.12, "r²SCAN": 2.97, "PBEsol": 3.37, "LDA": 3.67}, {"member": "Ca", "r²SCAN+rVV10": 2.21, "r²SCAN": 2.1, "PBEsol": 2.43, "LDA": 2.6}, {"member": "Zn", "r²SCAN+rVV10": 2.6, "r²SCAN": 2.48, "PBEsol": 2.8, "LDA": 2.99}], "agreement": {"margin": 0.015, "all methods": {"on_each_member's_sign": {"agree": 3, "disagree": 0}, "on_each_pair's_order": {"agree": 3, "disagree": 0}}, "r²SCAN against r²SCAN+rVV10": {"on_each_member's_sign": {"agree": 3, "disagree": 0}, "on_each_pair's_order": {"agree": 3, "disagree": 0}, "mean_difference": -0.127, "mean_absolute_difference_as_percent_of_the_mean_size": 4.8, "mean_absolute_difference_in_changes_between_members_as_percent_of_their_mean_size": 4.4}, "PBEsol against r²SCAN+rVV10": {"on_each_member's_sign": {"agree": 3, "disagree": 0}, "on_each_pair's_order": {"agree": 3, "disagree": 0}, "mean_difference": 0.223, "mean_absolute_difference_as_percent_of_the_mean_size": 8.4, "mean_absolute_difference_in_changes_between_members_as_percent_of_their_mean_size": 5.5}, "LDA against r²SCAN+rVV10": {"on_each_member's_sign": {"agree": 3, "disagree": 0}, "on_each_pair's_order": {"agree": 3, "disagree": 0}, "mean_difference": 0.443, "mean_absolute_difference_as_percent_of_the_mean_size": 16.8, "mean_absolute_difference_in_changes_between_members_as_percent_of_their_mean_size": 17.6}}}, {"quantity": "the wurtzite phase's d33 with its plane clamped, in pm/V", "methods_and_checks": ["DFT, for one domain at 0 K, from structures that the learned potential PET-MAD proposed. Each functional has its own relaxations. Against measurements, the constants d of stress-free cells in r²SCAN+rVV10 had errors of −22 to +28% (9 values) in AlN and its alloys."], "members": [{"member": "Mg", "r²SCAN+rVV10": 20.37, "r²SCAN": 18.48, "PBEsol": 26.54, "LDA": 30.73}, {"member": "Ca", "r²SCAN+rVV10": 11.88, "r²SCAN": 11.19, "PBEsol": 15.01, "LDA": 15.79}, {"member": "Zn", "r²SCAN+rVV10": 12.51, "r²SCAN": 11.68, "PBEsol": 15.27, "LDA": 16.0}], "agreement": {"margin": 0.05, "all methods": {"on_each_member's_sign": {"agree": 3, "disagree": 0}, "on_each_pair's_order": {"agree": 3, "disagree": 0}}, "r²SCAN against r²SCAN+rVV10": {"on_each_member's_sign": {"agree": 3, "disagree": 0}, "on_each_pair's_order": {"agree": 3, "disagree": 0}, "mean_difference": -1.14, "mean_absolute_difference_as_percent_of_the_mean_size": 7.6, "mean_absolute_difference_in_changes_between_members_as_percent_of_their_mean_size": 14.1}, "PBEsol against r²SCAN+rVV10": {"on_each_member's_sign": {"agree": 3, "disagree": 0}, "on_each_pair's_order": {"agree": 3, "disagree": 0}, "mean_difference": 4.02, "mean_absolute_difference_as_percent_of_the_mean_size": 26.9, "mean_absolute_difference_in_changes_between_members_as_percent_of_their_mean_size": 40.2}, "LDA against r²SCAN+rVV10": {"on_each_member's_sign": {"agree": 3, "disagree": 0}, "on_each_pair's_order": {"agree": 3, "disagree": 0}, "mean_difference": 5.92, "mean_absolute_difference_as_percent_of_the_mean_size": 39.7, "mean_absolute_difference_in_changes_between_members_as_percent_of_their_mean_size": 80.9}}}, {"quantity": "the wurtzite phase's thickness coupling kt², in %", "methods_and_checks": ["DFT, for one domain at 0 K, from structures that the learned potential PET-MAD proposed. Each functional has its own relaxations. Against measurements, the coupling of stress-free cells in r²SCAN+rVV10 had errors of −4 to +94% (7 values) in AlN and its alloys."], "members": [{"member": "Mg", "r²SCAN+rVV10": 34.3, "r²SCAN": 31.3, "PBEsol": 40.0, "LDA": 45.6}, {"member": "Ca", "r²SCAN+rVV10": 18.2, "r²SCAN": 16.6, "PBEsol": 22.1, "LDA": 24.6}, {"member": "Zn", "r²SCAN+rVV10": 20.7, "r²SCAN": 18.9, "PBEsol": 23.8, "LDA": 26.1}], "agreement": {"margin": 0.15, "all methods": {"on_each_member's_sign": {"agree": 3, "disagree": 0}, "on_each_pair's_order": {"agree": 3, "disagree": 0}}, "r²SCAN against r²SCAN+rVV10": {"on_each_member's_sign": {"agree": 3, "disagree": 0}, "on_each_pair's_order": {"agree": 3, "disagree": 0}, "mean_difference": -2.13, "mean_absolute_difference_as_percent_of_the_mean_size": 8.7, "mean_absolute_difference_in_changes_between_members_as_percent_of_their_mean_size": 8.7}, "PBEsol against r²SCAN+rVV10": {"on_each_member's_sign": {"agree": 3, "disagree": 0}, "on_each_pair's_order": {"agree": 3, "disagree": 0}, "mean_difference": 4.23, "mean_absolute_difference_as_percent_of_the_mean_size": 17.3, "mean_absolute_difference_in_changes_between_members_as_percent_of_their_mean_size": 16.1}, "LDA against r²SCAN+rVV10": {"on_each_member's_sign": {"agree": 3, "disagree": 0}, "on_each_pair's_order": {"agree": 3, "disagree": 0}, "mean_difference": 7.7, "mean_absolute_difference_as_percent_of_the_mean_size": 31.6, "mean_absolute_difference_in_changes_between_members_as_percent_of_their_mean_size": 36.6}}}, {"quantity": "the wurtzite phase's C33, in GPa", "methods_and_checks": ["DFT, for one domain at 0 K, from structures that the learned potential PET-MAD proposed. Each functional has its own relaxations. Against measurements, the stiffness of stress-free cells in r²SCAN+rVV10 had errors of −16 to +14% (19 values) in AlN and its alloys."], "members": [{"member": "Mg", "r²SCAN+rVV10": 153.0, "r²SCAN": 161.0, "PBEsol": 127.0, "LDA": 119.0}, {"member": "Ca", "r²SCAN+rVV10": 186.0, "r²SCAN": 188.0, "PBEsol": 162.0, "LDA": 165.0}, {"member": "Zn", "r²SCAN+rVV10": 208.0, "r²SCAN": 212.0, "PBEsol": 184.0, "LDA": 187.0}], "agreement": {"margin": 1.5, "all methods": {"on_each_member's_sign": {"agree": 3, "disagree": 0}, "on_each_pair's_order": {"agree": 3, "disagree": 0}}, "r²SCAN against r²SCAN+rVV10": {"on_each_member's_sign": {"agree": 3, "disagree": 0}, "on_each_pair's_order": {"agree": 3, "disagree": 0}, "mean_difference": 4.67, "mean_absolute_difference_as_percent_of_the_mean_size": 2.6, "mean_absolute_difference_in_changes_between_members_as_percent_of_their_mean_size": 10.9}, "PBEsol against r²SCAN+rVV10": {"on_each_member's_sign": {"agree": 3, "disagree": 0}, "on_each_pair's_order": {"agree": 3, "disagree": 0}, "mean_difference": -24.7, "mean_absolute_difference_as_percent_of_the_mean_size": 13.5, "mean_absolute_difference_in_changes_between_members_as_percent_of_their_mean_size": 3.6}, "LDA against r²SCAN+rVV10": {"on_each_member's_sign": {"agree": 3, "disagree": 0}, "on_each_pair's_order": {"agree": 3, "disagree": 0}, "mean_difference": -25.3, "mean_absolute_difference_as_percent_of_the_mean_size": 13.9, "mean_absolute_difference_in_changes_between_members_as_percent_of_their_mean_size": 23.6}}}]}